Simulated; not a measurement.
{"formula": "LiAmSe2", "space_group": "R-3m", "property": "band gap", "method": {"name": "HSE06, without phonons or spin–orbit coupling", "program": "our DFT code", "known_error": "We have no test on such magnets, and in our tests on four magnetic dioxides of actinides HSE06 missed the measured gap by 0.3 eV on average."}, "notes": ["The least direct gap is taken within one spin.", "With americium this gap may depend on the code: in our one test, of its diiodide, VASP's was 0.4 eV narrower than our DFT code's.", "HSE06's band edges were sought on its k-mesh, at points where the ground state's bands lie at or near their edges, and where its own levels pointed to a narrower gap. So a place that symmetry doesn't fix is usually taken from those bands, and is only rough.", "HSE06 with spin–orbit coupling isn't set up here for magnets.", "Spin–orbit coupling, which is left out, splits a partly filled f shell, and may change this gap markedly.", "Coordinates of k are in the reciprocal axes of the conventional cell.", "The remaining notes are on the crystal's structure and ground state.", "Nearly all the compounds of Am from which the hull is built are copies of like elements' compounds, so a missing competing phase is likelier than usual.", "A partly filled 5f shell has several states in r²SCAN, and a calculation can end in one that is up to 0.1 eV per atom above the lowest, with another gap and another ranking of the magnetic orders. In our tests against measurement, r²SCAN bound trivalent americium too weakly, by about 0.8 eV for each Am atom, and tetravalent by 0.4. So it can make americium divalent where it really isn't.", "The ground state's moments on americium are the spins alone, without the orbital moments that spin–orbit coupling brings. In trivalent americium, the usual kind, the orbital moment cancels the spin, so americium may really have no moment.", "r²SCAN puts the filled 5f levels of americium too high and the empty ones too low, which can close a gap, and then makes its magnetic order unreliable.", "r²SCAN can give a metal moments that are too large, or that the real one lacks, and can choose the wrong order."], "values": {"band_gap_eV": 0.89, "gap_type": "indirect", "valence_top_at": "Γ", "conduction_bottom_at": "near k = (0.43, 0.14, 0.5)", "least_direct_gap_eV": 1.6, "least_direct_gap_at": "zone-boundary point k = (0.5, 0, 0.5)", "band_gap_with_spin_orbit_eV": null}, "structure": {"cell": {"a": 4.18, "c": 19.181}, "sites": [["Li", "3a", 0, 0, 0], ["Am", "3b", 0, 0, 0.5], ["Se", "6c", 0, 0, 0.2515]], "relaxed_in": "r²SCAN", "starting_structure": "a guess, made by putting other elements into another crystal's structure, with its cell estimated from like compounds, by learned potentials and a fit to DFT's volumes"}, "ground_state": {"method": "r²SCAN", "program": "our DFT code", "energy_above_hull_meV_per_atom": 14, "band_gap_eV": 0.0, "band_gap_with_spin_orbit_eV": 0.0, "magnetic_order": "ferromagnetic"}, "notes_on_the_results": {"notes": ["Both edges belong to the majority spin.", "The structure was relaxed as a metal's, since r²SCAN leaves it no gap."]}, "run_times": {"this_property": ["Our DFT code, HSE06 single point with band energies, 2 runs (4 atoms, 196 k-points, bands at 7 k-points, spin-polarised): 2.2 to 2.6 min each on 16 vCPUs (Intel Xeon).", "Our DFT code, PBEsol+U single point, 2 runs (4 atoms, 36 k-points, spin-polarised): 5 to 22 s each on 4 vCPUs (AMD EPYC).", "Our DFT code, PBEsol+U search for the lowest filling of the orbitals (4 atoms, 36 k-points, spin-polarised, light settings): 24 s on 4 vCPUs (Intel Xeon).", "Together these used 81 vCPU-minutes."]}}